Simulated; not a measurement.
{"formula": "SrGaSi", "space_group": "P-6m2", "property": "relaxed structure and formation energy", "method": {"name": "r²SCAN", "program": "dft", "known_error": "On alloys and other crystals with few anions or none in our tests, it missed measured formation enthalpies by 0.05 eV per atom and volumes by 1.5% on average. Its competing phases and elements may have used any of our builds. Put on one zero, their energies agreed within 0.13 meV per atom in nine of ten, but about one magnetic run in fifty ended in another state."}, "notes": ["A learned potential took the relaxation's first steps, and DFT finished it. No distortion of lower symmetry was looked for, except any that an order of spins or orbitals brings, so the crystal may be unstable against one.", "The hull is built from a list of measured and predicted phases of these elements, in the same method. Most of those were relaxed by a learned potential and then loosely by DFT, which in a few left the potential's cell as it was.", "The states at the Fermi level are averaged over about 0.1 eV.", "The formation energy is relative to fcc Sr (ferromagnetic in r²SCAN, unlike the real metal; the moments lower that metal by about 8 meV per Sr atom), α-Ga and diamond Si.", "The relaxed crystal is itself among the listed phases, one from the Materials Project."], "caution": "Some of these results are doubtful; see the notes after them.", "structure": {"cell": {"a": 4.18, "c": 4.73}, "sites": [["Sr", "1a", 0, 0, 0], ["Ga", "1d", "1/3", "2/3", 0.5], ["Si", "1f", "2/3", "1/3", 0.5]], "relaxed_in": "r²SCAN", "before_relaxation": {"source": "a calculated one from the Materials Project", "space_group": "P-6m2", "cell": {"a": 4.18, "c": 4.736}, "sites": [["Sr", "1a", 0, 0, 0], ["Ga", "1d", "1/3", "2/3", 0.5], ["Si", "1f", "2/3", "1/3", 0.5]]}}, "values": {"formation_energy_eV_per_atom": -0.552, "energy_above_hull_meV_per_atom": 0, "cohesive_energy_eV_per_atom": 3.65, "band_gap_eV": 0.0, "states_at_fermi_level_per_eV_per_atom": 0.32, "unenhanced_sommerfeld_coefficient_mJ_per_K2_per_mol_of_atoms": 0.76, "density_g_per_cm3": 4.3, "volume_Å3_per_atom": 23.86, "magnetic_order": "none", "dimensions_of_bonding": 3, "is_polar": false, "nearest_neighbours_Å": {"Ga–Si": 2.41, "Sr–Ga": 3.38}, "neighbours": {"Sr": "6 Ga at 3.38 Å and 6 Si at 3.38 Å", "Ga": "3 Si at 2.41 Å and 6 Sr at 3.38 Å", "Si": "3 Ga at 2.41 Å and 6 Sr at 3.38 Å"}, "lowest_mixture_of_other_formulas": [{"formula": "Sr3Ga4Si2", "space_group": "C2/m", "share_of_atoms": 0.75, "formation_energy_eV_per_atom": -0.589, "structure_is_from": "Alexandria"}, {"formula": "SrSi2", "space_group": "P4_132", "share_of_atoms": 0.25, "formation_energy_eV_per_atom": -0.424, "structure_is_from": "the Materials Project"}], "energy_above_that_mixture_meV_per_atom": -4}, "notes_on_the_results": {"notes": ["Another structure of this formula, one built by analogy with a form of SrGaGe, in space group P6_3/mmc, lies 1 meV per atom above the crystal, which counts as a tie, and has nearly the same volume.", "No moments survive from a start with parallel spins."]}, "run_times": {"relaxation_and_ground_state": ["The learned potential PET-MAD, first guess at the structure, which DFT may not use (3 atoms): 10 s on 4 vCPUs (AMD EPYC).", "r²SCAN single point, 3 runs (3 atoms): from 5 s (180 k-points, spin-polarised) to 7 s (648 k-points, spin-polarised, light settings) on 4 vCPUs (AMD EPYC), summing to 17 s.", "r²SCAN relaxation (3 atoms, 648 k-points, 4 steps): 8 s on 4 vCPUs (AMD EPYC).", "r²SCAN relaxation (3 atoms, 3,584 k-points, 4 steps): 9 s on 16 vCPUs (AMD EPYC).", "r²SCAN single point with band energies (3 atoms, 900 k-points, bands at 248 k-points): 10 s on 4 vCPUs (AMD EPYC).", "Together these used 5.4 vCPU-minutes."]}}